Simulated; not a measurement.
{"subject": "Segregation of In in place of Al to the (211) twin boundary of CuAl2 (θ phase)", "series": ["Guests in place of Al at the (211) twin boundary of CuAl2 (θ phase), in which the guest changes", "In in place of Al at the grain boundaries of CuAl2 (θ phase), in which the boundary changes"], "method": "Plane-wave PAW r²SCAN in our DFT code, at a cutoff of 450 eV, with no spin–orbit coupling, zero-point energy or entropy. The periodic cell has 144 sites and one guest for every 0.74 nm² of the boundary, 8.4 Å from its images. Its size is fixed, and its second boundary, whose atoms are held, is 14.1 Å away. The learned potential PET-MAD proposed forms at the boundary from 71 starts. r²SCAN relaxed 11 of those forms, mostly the likeliest to be lowest. The perfect crystal, in a cell of 96 sites, was searched likewise. Throughout, the perfect crystal included, the guest replaces one Al atom. It may prefer another sort of site, which isn't compared here. A guest beside a vacancy wasn't tried, and a large one may lie lower there. Relaxations ran to 0.015 eV/Å, looser than the program's default, on 5 k-points with a Gaussian smearing of 0.25 eV. Each energy is a single point on 27 k-points, at a smearing of 0.15 eV, with a search for lower electronic states, extrapolated to no smearing. In those the program solves a few k-points and interpolates to the rest, which isn't its default, and the search's trials take a coarser mesh. The other cells' meshes are about as dense. The other methods are such single points on r²SCAN's lowest structures, scaled to their own volume of CuAl2: PBEsol (360 eV, lengths × 1.0011) and RPBE (360 eV, lengths × 1.0199). Neighbours are an element's atoms up to 1.25 times as far as its nearest. A segregation energy is a form's energy less that of the guest's lowest form in the perfect crystal, so a negative one means that the boundary binds it. Whether the guest would dissolve or precipitate isn't tested.", "known_errors": "In our tests on 6 cases in conducting compounds, twice the area moved the lowest segregation energy by 0.03 eV on average (3% of the mean size, and at most 0.05 eV), and the change in the work of separation by 0.02 eV on average (2% of the mean size, and at most 0.03 eV). Harder searches on other potentials found a form over 0.05 eV lower, in the bulk or at the boundary, in 1 of 20 random cases, and on the faces in 1 of 20. The wider cells were of NiAl, RuAl and TiN, the searches were in those, ZrN and TaN, and neither had a silicide or an antisite.", "lab_check": "Too few measurements could be compared to pass or fail our segregation energies in conducting compounds. Against the only one, a loosely measured free energy in NiAl, r²SCAN bound the guest too strongly, by 438% of the measured size.", "clean_boundary": {"method": "r²SCAN", "crystal": "θ phase", "disorientation_deg": 68.16, "energy_J_m2": 0.283, "excess_volume_A": -0.0, "work_of_separation_J_m2": 2.2, "roomiest_hole_radius_A": 2.11, "roomiest_hole_radius_in_the_bulk_A": 1.85, "repeat_in_coincidence_cells": 1, "found_by": "A search of 873 trials on interatomic potentials, ranked by the learned PET-MAD, varied the grains' slide, the boundary's number of atoms and its repeat, at the crystal's composition. r²SCAN relaxed the lowest candidates, and this is the lowest of those that ended soundly, or the simplest that ties with it."}, "in_the_perfect_crystal": [{"form": "in place of Al", "r²SCAN": {"site_without_the_guest": {"neighbours": "4 Cu at a mean 2.56 Å and 11 Al at a mean 3.04 Å", "Voronoi_volume_A3": 15.6}, "guest_to_neighbours_A": {"Cu": [2.65, 2.65, 2.65, 2.65], "Al": [2.78, 2.97, 2.97, 3.06, 3.07, 3.07, 3.07, 3.2, 3.2, 3.3, 3.3]}, "guest_Voronoi_volume_A3": 16.7, "largest_move_of_the_host_A": 0.18, "guest_Bader_charge_e": -0.09}}], "at_the_boundary": [{"form": "in place of Al, 1.4 Å from the plane (the roomiest site)", "such_places_per_nm2": 2.71, "r²SCAN": {"site_without_the_guest": {"neighbours": "3 Cu at a mean 2.57 Å and 10 Al at a mean 3.00 Å", "Voronoi_volume_A3": 16.5}, "guest_to_neighbours_A": {"Cu": [2.61, 2.72, 2.74], "Al": [2.81, 2.91, 2.92, 3.0, 3.04, 3.05, 3.07, 3.09, 3.28, 3.41]}, "guest_Voronoi_volume_A3": 17.9, "largest_move_of_the_host_A": 0.18, "guest_Bader_charge_e": -0.17, "segregation_energy_eV": -0.2}}, {"form": "in place of Al, 3.3 Å from the plane", "such_places_per_nm2": 2.71, "r²SCAN": {"site_without_the_guest": {"neighbours": "4 Cu at a mean 2.58 Å and 11 Al at a mean 3.05 Å", "Voronoi_volume_A3": 15.7}, "guest_to_neighbours_A": {"Cu": [2.66, 2.67, 2.68, 2.69], "Al": [2.84, 2.98, 3.0, 3.01, 3.03, 3.03, 3.06, 3.19, 3.24, 3.39, 3.4]}, "guest_Voronoi_volume_A3": 17.1, "largest_move_of_the_host_A": 0.27, "guest_Bader_charge_e": -0.04, "segregation_energy_eV": -0.09}}, {"form": "in place of Al, 1.5 Å from the plane", "such_places_per_nm2": 2.71, "r²SCAN": {"site_without_the_guest": {"neighbours": "4 Cu at a mean 2.63 Å and 10 Al at a mean 2.96 Å", "Voronoi_volume_A3": 15.4}, "guest_to_neighbours_A": {"Cu": [2.67, 2.67, 2.75, 2.81], "Al": [2.77, 2.84, 2.95, 2.95, 3.04, 3.04, 3.05, 3.18, 3.26, 3.3]}, "guest_Voronoi_volume_A3": 16.8, "largest_move_of_the_host_A": 0.18, "guest_Bader_charge_e": -0.24, "segregation_energy_eV": -0.05}}, {"form": "in place of Al, 0.7 Å from the plane", "such_places_per_nm2": 2.71, "r²SCAN": {"site_without_the_guest": {"neighbours": "4 Cu at a mean 2.59 Å and 9 Al at a mean 2.95 Å", "Voronoi_volume_A3": 15.4}, "guest_to_neighbours_A": {"Cu": [2.6, 2.67, 2.81, 2.84], "Al": [2.74, 2.79, 2.81, 2.96, 3.08, 3.09, 3.14, 3.23, 3.27]}, "guest_Voronoi_volume_A3": 17.2, "largest_move_of_the_host_A": 0.3, "guest_Bader_charge_e": -0.41, "segregation_energy_eV": -0.04}}, {"form": "in place of Al, 1.0 Å from the plane", "such_places_per_nm2": 2.71, "r²SCAN": {"site_without_the_guest": {"neighbours": "3 Cu at a mean 2.50 Å and 10 Al at a mean 3.01 Å", "Voronoi_volume_A3": 16.0}, "guest_to_neighbours_A": {"Cu": [2.58, 2.59, 2.66, 3.21], "Al": [2.76, 2.83, 2.94, 3.05, 3.09, 3.15, 3.16, 3.17, 3.2, 3.34, 3.39]}, "guest_Voronoi_volume_A3": 17.2, "largest_move_of_the_host_A": 0.18, "guest_Bader_charge_e": -0.08, "segregation_energy_eV": -0.03}}, {"form": "in place of Al, 1.7 Å from the plane", "such_places_per_nm2": 2.71, "r²SCAN": {"site_without_the_guest": {"neighbours": "4 Cu at a mean 2.55 Å and 10 Al at a mean 3.01 Å", "Voronoi_volume_A3": 15.6}, "guest_to_neighbours_A": {"Cu": [2.63, 2.66, 2.67, 2.69], "Al": [2.77, 2.88, 2.94, 2.96, 3.04, 3.09, 3.11, 3.21, 3.31, 3.38]}, "guest_Voronoi_volume_A3": 16.9, "largest_move_of_the_host_A": 0.16, "guest_Bader_charge_e": -0.12, "segregation_energy_eV": -0.03}}, {"form": "in place of Al, 1.0 Å from the plane (the tightest site)", "such_places_per_nm2": 2.71, "r²SCAN": {"site_without_the_guest": {"neighbours": "3 Cu at a mean 2.49 Å and 10 Al at a mean 2.94 Å", "Voronoi_volume_A3": 15.2}, "guest_to_neighbours_A": {"Cu": [2.58, 2.59, 2.62], "Al": [2.78, 2.79, 2.79, 2.93, 3.0, 3.04, 3.14, 3.19, 3.19, 3.24]}, "guest_Voronoi_volume_A3": 16.7, "largest_move_of_the_host_A": 0.19, "guest_Bader_charge_e": -0.43, "segregation_energy_eV": 0.09}}], "lowest_form": {"segregation_energy_eV": {"r²SCAN": -0.2, "PBEsol": -0.18, "RPBE": -0.18}, "agreement": "The methods agree on the sign. In r²SCAN, PBEsol and RPBE the boundary binds the guest. They span 0.02 eV, or 10% of the largest.", "second_code": "On the same structures and the relaxations' k-points, VASP's r²SCAN differs from our DFT code's by +0.004 eV, or 2.0% of the value."}, "cohesion": {"method": "The cell is parted at the weakest cut that was found for the clean boundary (others may be as weak) by 13 Å of vacuum, with a dipole correction, and relaxed. The change in the work of separation is the guest's energy on the faces less that in its lowest form at the boundary (Rice and Wang's measure), so a positive one strengthens it and a negative one embrittles it. This is ideal brittle parting, with no plasticity, and it matters only as far as the guest gathers there. r²SCAN relaxed 6 of the potential's forms on the faces.", "lab_check": "Too few measurements could be compared to pass or fail our changes to cohesion in conducting compounds. r²SCAN had the right sign for 0 of 2 guests that mechanical tests find to strengthen NiAl's boundaries, or for 2 of 2 with the guest left where the cut finds it. No other compound was checked.", "with_the_guest_in_its_lowest_form_on_or_just_under_either_face": {"form": "in place of Al, 0.2 Å beyond the outermost plane of a face that ends in Al and Cu", "r²SCAN": {"site_without_the_guest": {"neighbours": "2 Cu at a mean 2.51 Å and 6 Al at a mean 2.84 Å"}, "guest_off_that_site_A": 0.58, "guest_to_neighbours_A": {"Cu": [2.71, 2.87], "Al": [2.9, 2.9, 3.08, 3.09, 3.32, 3.41, 3.42]}, "largest_move_of_the_host_A": 0.08, "guest_Bader_charge_e": -0.1, "change_in_work_function_eV": -0.03, "segregation_energy_eV": -0.84}, "change_in_work_of_separation_eV_per_guest": {"r²SCAN": -0.63, "PBEsol": -0.57, "RPBE": -0.65}, "at_this_coverage": {"r²SCAN": {"J_m2": -0.14, "percent_of_the_clean_work": -6.2}}, "agreement": "The methods agree on the sign. In r²SCAN, PBEsol and RPBE it lowers the work of separation of the boundary. They span 0.08 eV, or 12% of the largest."}, "with_the_guest_left_where_that_cut_finds_it": {"form": "in place of Al, 0.3 Å beyond the outermost plane of a face that ends in Al and Cu", "r²SCAN": {"site_without_the_guest": {"neighbours": "3 Cu at a mean 2.52 Å and 7 Al at a mean 2.94 Å"}, "guest_off_that_site_A": 1.06, "guest_to_neighbours_A": {"Cu": [2.52, 3.14], "Al": [2.73, 2.75, 3.1, 3.14, 3.37]}, "largest_move_of_the_host_A": 0.11, "guest_Bader_charge_e": -0.23, "change_in_work_function_eV": -0.04, "segregation_energy_eV": -0.55}, "change_in_work_of_separation_eV_per_guest": {"r²SCAN": -0.34, "PBEsol": -0.25, "RPBE": -0.35}, "at_this_coverage": {"r²SCAN": {"J_m2": -0.07, "percent_of_the_clean_work": -3.4}}, "agreement": "The methods agree on the sign. In r²SCAN, PBEsol and RPBE it lowers the work of this parting, which isn't the easiest. They span 0.10 eV, or 29% of the largest."}}, "structure": {"about": "The lowest form at the boundary, relaxed in r²SCAN, in Å, from the guest outwards. The boundary is normal to z.", "cell": [[6.84, -4.802, 0.0], [1.689, 9.603, 0.0], [0.0, 0.0, 28.107]], "atoms": "In 0.00 0.00 0.00; Cu 2.47 0.05 0.84; Cu -1.43 1.68 -1.58; Cu 0.08 0.22 -2.73; Al -1.65 -2.19 0.65; Al -0.68 2.78 0.53; Al 1.70 -2.36 0.24; Al 1.08 1.53 2.34; Al 2.45 -0.05 -1.79; Al -2.96 0.69 0.14; Al -1.41 -0.46 2.68; Al 0.13 -2.28 -2.08; Al -2.27 -0.66 -2.28; Al 0.97 2.55 -2.06; Al 2.51 2.47 0.24; Al 1.70 -1.14 2.98; Cu -1.28 1.99 3.09; Al 0.19 -3.30 2.30; Cu -3.79 -1.58 -0.48; Cu -2.25 -3.12 -1.54; Cu 0.17 0.44 4.33; Cu -2.93 3.22 -0.49; Cu 1.58 -1.23 -3.90; Cu -3.68 -1.34 1.99; Al -1.41 1.75 -4.12; Cu -2.16 -2.82 3.13; Al -0.77 -4.71 -0.11; Al 3.07 -2.75 -2.53; Cu -2.80 3.44 1.98; Al -1.40 4.16 -2.26; Al 1.58 1.24 -4.51; Al 3.96 1.10 2.77; Al -0.77 -0.93 -4.85; Cu 1.55 -4.77 0.81; Al -0.49 4.36 2.61; Al 3.93 2.07 -2.53; Cu -0.76 -4.59 -2.69; Al -0.66 -1.88 5.00; Al 1.57 -4.86 -1.77; Al 3.11 -3.69 2.76; Al -2.25 -3.05 -4.11; Al 2.50 1.32 4.96; Al -2.14 0.83 5.29; Al 0.18 2.93 4.99; Al 0.74 -3.56 -4.52; Cu 2.42 3.57 -3.90; Al -2.06 5.47 0.16; Al -3.78 -0.38 -4.46; Cu 1.70 -1.01 5.52; Al -3.65 -1.31 4.55; Cu -0.67 -4.35 4.34; Al 0.08 3.88 -4.84; Al 1.65 -3.48 4.95; Al -2.80 3.48 4.54; Cu 3.09 -2.70 -5.07; Cu -2.26 0.62 -6.24; Al 0.85 -5.91 2.99; Al 1.59 -1.16 -6.45; Cu 3.93 2.10 -5.07; Al 0.09 1.48 -6.74; Al 0.20 0.52 6.89; Al -2.92 4.42 -4.45; Cu -0.76 -0.85 -7.40; Al -0.75 -3.32 -6.74; Al -2.15 -1.62 7.22; Al -3.10 -1.70 -6.87; Al 2.44 3.64 -6.45; Cu 3.20 -2.47 6.69; Al -1.31 5.62 5.29; Al -2.25 3.10 -6.87; Al 3.09 0.96 -7.18; Al 0.85 -2.16 7.63; Al -1.30 3.18 7.21; Al 3.19 0.00 7.34; Cu 0.84 -5.81 5.53; Al -0.65 -4.27 6.89; Cu 4.05 2.34 6.69; Cu -2.14 0.86 7.84; Al 1.69 2.64 7.63; Cu 0.08 3.95 -7.39; Cu -1.41 5.43 -6.24; Al 2.24 -3.84 -7.19; Cu 0.75 -2.31 -8.56; Cu -0.64 -0.61 9.01; Cu 1.59 2.49 -8.56; Al 2.34 -4.80 7.34; Al -2.26 0.65 -8.79; Al 0.79 0.16 -9.12; Al 3.10 -1.45 -9.09; Al 1.70 0.25 9.57; Cu -1.30 5.66 7.84; Al -0.63 1.86 9.63; Al -1.60 -2.01 -9.53; Cu 0.20 4.19 9.01; Al -0.76 2.79 -9.53; Al 3.21 -2.39 9.24; Al -1.48 -2.94 9.62; Al -0.05 -4.64 -9.12; Cu 3.12 1.03 -9.74; Al 4.05 2.41 9.24; Al -2.99 -0.26 9.97; Cu 0.86 -2.09 10.18; Al -1.42 5.45 -8.79; Al 0.86 -4.56 9.57; Cu 1.71 2.72 10.18; Cu 2.27 -3.77 -9.74; Al -2.15 4.54 9.97; Al 2.26 -6.26 -9.09; Al -0.67 0.37 -11.30; Al 0.75 -2.19 -11.09; Cu -3.11 -0.52 -10.97; Al 1.59 2.62 -11.09; Al -0.64 -0.56 11.54; Cu 3.19 1.28 11.38; Al 2.25 -0.01 -11.77; Cu -2.26 4.29 -10.97; Al -3.07 1.92 -11.48; Cu 2.35 -3.53 11.38; Al -2.15 2.15 11.82; Al 2.32 -1.05 12.03; Al 0.21 4.24 11.54; Cu -1.59 -1.99 -12.08; Al 0.86 1.54 12.30; Al 0.17 5.17 -11.30; Cu -0.74 2.82 -12.08; Al -3.00 -2.65 11.82; Al 0.02 -3.26 12.30; Al 1.40 -4.82 -11.77; Cu -2.99 -0.17 12.52; Cu 0.88 1.45 -13.25; Al 1.47 -5.85 12.03; Al -2.22 6.72 -11.48; Cu -2.14 4.63 12.52; Cu 0.04 -3.36 -13.25; Cu -1.47 -1.72 13.58; Al 0.77 -0.98 -13.81; Cu -0.62 3.08 13.58; Al -1.50 0.82 -13.87; Al -3.72 -1.24 -13.51; Al -2.87 3.56 -13.51; Al 3.22 1.41 13.96; Al 1.62 3.82 -13.81; Al 2.38 -3.39 13.96; Al -0.65 5.62 -13.87"}, "run_times": ["relaxations with the learned potential PET-MAD, which propose the guest's sites, 3 runs (96 to 144 atoms): 56 to 190 s each on 16 vCPUs (AMD EPYC, Intel Xeon).", "r²SCAN relaxation in our DFT code, 25 runs (96 to 144 atoms): 84 to 1,111 s each on 8 vCPUs (AMD EPYC, AMD EPYC 9755, AMD EPYC 9845, Intel Xeon, Intel Xeon 6975P-C, Intel Xeon Platinum 8488C).", "r²SCAN single point, with a search for lower electronic states, in our DFT code, 2 runs (96 atoms): 375 to 404 s each on 8 vCPUs (AMD EPYC, Intel Xeon).", "PBEsol stresses of the perfect crystal, for its lattice, in our DFT code (6 atoms): 51 s on 16 vCPUs (AMD EPYC).", "PBEsol single point, with a search for lower electronic states, in our DFT code, 2 runs (96 atoms): 101 to 158 s each on 8 vCPUs (AMD EPYC).", "RPBE stresses of the perfect crystal, for its lattice, in our DFT code (6 atoms): 49 s on 16 vCPUs (AMD EPYC).", "RPBE single point, with a search for lower electronic states, in our DFT code, 2 runs (96 atoms): 111 to 138 s each on 8 vCPUs (AMD EPYC).", "r²SCAN single point, with a search for lower electronic states, in our DFT code, 10 runs (144 atoms): 32 to 53 s each on one H100.", "PBEsol single point, with a search for lower electronic states, in our DFT code (144 atoms): 299 s on 16 vCPUs (Intel Xeon 6975P-C).", "PBEsol single point, with a search for lower electronic states, in our DFT code (144 atoms): 15 s on one H200.", "RPBE single point, with a search for lower electronic states, in our DFT code (144 atoms): 293 s on 16 vCPUs (AMD EPYC 9755).", "RPBE single point, with a search for lower electronic states, in our DFT code (144 atoms): 18 s on one H200.", "r²SCAN single point, with a search for lower electronic states, in our DFT code (144 atoms): 44 s on one H200.", "PBEsol single point, with a search for lower electronic states, in our DFT code, 3 runs (144 atoms): 22 to 30 s each on one H100.", "RPBE single point, with a search for lower electronic states, in our DFT code, 3 runs (144 atoms): 23 to 27 s each on one H100."]}